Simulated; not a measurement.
{"formula": "CaSn5Te6", "space_group": "C2/m", "property": "Bader charges", "method": {"name": "r²SCAN+rVV10, with Bader's analysis of the density", "program": "our DFT code", "known_error": "In our tests on over 100 crystals, our DFT code's and VASP's mean charges of an element differed by 0.01 e in the median, and by about 0.3 e at most, in perchlorates, where our DFT code's match a calculation with all the electrons."}, "notes": ["A Bader charge is not an oxidation state: in a salt it's usually smaller, and in an alloy it also counts how the atoms share the space.", "Our own script averages the atoms' charges, and gives any maximum of the density on a bond between two like atoms of a non-metal or metalloid to those atoms.", "The values leave out spin–orbit coupling.", "The remaining notes are on the crystal's structure and ground state.", "The ground state's two gaps alone don't show whether spin–orbit coupling has inverted the bands.", "Without spin–orbit coupling, a narrow gap in r²SCAN+rVV10 of a compound of Sb, Te, Hg or Tl can be too wide as well as too narrow.", "With spin–orbit coupling a gap in r²SCAN+rVV10 is usually too narrow, unless the bands are inverted, so it needn't be nearer the real one than the gap without."], "values": {"mean_charges_e": {"Ca": 1.44, "Sn": 0.71, "Te": -0.84}, "mean_basin_volumes_Å3": {"Ca": 15.0, "Sn": 25.8, "Te": 39.9}}, "structure": {"cell": {"a": 7.772, "b": 13.464, "c": 7.777, "beta": 109.44}, "sites": [["Ca", "2a", 0, 0, 0], ["Sn", "2d", 0, 0.5, 0.5], ["Sn", "4g", 0, 0.3319, 0], ["Sn", "4h", 0, 0.1641, 0.5], ["Te", "4i", 0.2506, 0, 0.7516], ["Te", "8j", 0.2498, 0.1667, 0.2497]], "relaxed_in": "r²SCAN+rVV10", "starting_structure": "a calculated one from the Alexandria database"}, "ground_state": {"method": "r²SCAN+rVV10", "program": "our DFT code", "energy_above_hull_meV_per_atom": 21, "magnetic_order": "none"}, "run_times": {"this_property": ["Our DFT code, r²SCAN+rVV10 single point with Bader charges (12 atoms, 108 k-points): 15 s on 16 vCPUs (AMD EPYC)."]}}